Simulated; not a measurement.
{"formula": "RbBeCl3", "space_group": "Cmc2_1", "property": "electric field gradients and quadrupole couplings", "method": {"name": "r²SCAN+rVV10", "program": "dft", "known_error": "In our tests on 74 crystals, 83 quadrupole couplings of various elements lay typically 10% from the measured ones, and within 25% four times in five, though small ones can be far off."}, "notes": ["The gradients are for atoms at rest. Vzz is the tensor's principal value of largest size. A coupling is the size of eQVzz/h, for the isotope's tabulated quadrupole moment Q (Stone, IAEA, INDC(NDS)-0833, 2021). A site's number counts its element's sites in the structure's order.", "The remaining notes are on the crystal's structure and ground state.", "The gap of a halide in r²SCAN+rVV10 is typically 25 to 35% too narrow, by our tests."], "caution": "Some of these results are doubtful; see the notes after them.", "structure": {"cell": {"a": 6.861, "b": 12.786, "c": 5.731}, "sites": [["Rb", "4a", 0, 0.1321, 0], ["Be", "4a", 0, 0.4259, 0.0963], ["Cl", "4a", 0, 0.4238, 0.4668], ["Cl", "8b", 0.2471, 0.3573, 0.0033]], "relaxed_in": "r²SCAN+rVV10", "starting_structure": "a calculated one from the Alexandria database"}, "values": {"sites": {"Rb": {"Vzz_1e21_V_per_m2": 2.77, "asymmetry": 0.14, "isotope": "87Rb", "quadrupole_coupling_size_MHz": 8.93, "highest_NQR_line_MHz": 4.48}, "Be": {"Vzz_1e21_V_per_m2": -0.3, "asymmetry": 0.55, "isotope": "9Be", "quadrupole_coupling_size_MHz": 0.387, "highest_NQR_line_MHz": 0.203}, "Cl1": {"Vzz_1e21_V_per_m2": 9.14, "asymmetry": 0.95, "Vzz_axis": "at 37° to its shortest bond (to Be)", "isotope": "35Cl", "quadrupole_coupling_size_MHz": 18.1, "highest_NQR_line_MHz": 10.3}, "Cl2": {"Vzz_1e21_V_per_m2": 8.52, "asymmetry": 0.22, "Vzz_axis": "towards a neighbouring Be", "isotope": "35Cl", "quadrupole_coupling_size_MHz": 16.8, "highest_NQR_line_MHz": 8.48}}}, "ground_state": {"method": "r²SCAN+rVV10", "program": "dft", "energy_above_hull_meV_per_atom": 11, "magnetic_order": "none"}, "notes_on_the_results": {"notes": ["By Löwdin's projections, Cl1's p orbital along the axis of Vzz holds 1.63 electrons, and the two across it 1.86 each on average; Cl2's p orbital along the axis of Vzz holds 1.72 electrons, and the two across it 1.91 each on average. These counts move charge from anions to cations, so they compare only between sites with like neighbours, and to about 0.03 electron. In our tests such counts followed large changes of a gradient, but not always those of about 10%.", "Where the asymmetry is near 1, Vzz's sign and axis say little.", "The remaining notes are on the crystal's structure and ground state.", "The crystal lies 11 meV per atom above another structure of this formula, one from OQMD in space group C2/m."]}, "run_times": {"this_property": ["r²SCAN+rVV10 single point with electric field gradients (10 atoms, 160 k-points): 31 s on 4 vCPUs (Intel Xeon).", "r²SCAN+rVV10 single point (10 atoms, 160 k-points): 41 s on 4 vCPUs (Intel Xeon).", "Together these used 4.8 vCPU-minutes."]}}